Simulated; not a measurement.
{"formula": "KNpH2Cl8", "space_group": "P-1", "property": "relaxed structure and formation energy", "method": {"name": "r²SCAN+rVV10", "program": "dft", "known_error": "On compounds of Pa to Cm in our tests, with or without rVV10, it missed over 50 measured formation enthalpies by 0.07 to 0.08 eV per atom and 147 volumes by 2.2% on average."}, "notes": ["A learned potential took the relaxation's first steps, and DFT finished it. No distortion of lower symmetry was looked for, except any that an order of spins or orbitals brings, so the crystal may be unstable against one.", "The values with spin–orbit coupling rest on a further run, with no atom moved and the spins started along c. All the others leave it out. With Pa to Cm we haven't tested the coupling's effect on the formation energy against measurement, and it can differ much between functionals and between programs.", "The hull is built from a list of measured and predicted phases of these elements, in the same method. Most of those were relaxed by a learned potential and then loosely by DFT, which in a few left the potential's cell as it was.", "In our tests the cohesive energies of Th to Cm missed by up to 1 eV per atom.", "A label such as Cl1 counts that element's sites, in the structure's order.", "The formation energy is relative to bcc K, α-Np, H₂ molecules and Cl₂ molecules.", "Our list of phases has no other structure of this formula, so none was compared.", "A partly filled 5f shell has several states in r²SCAN, and a calculation can end in one that is up to 0.1 eV per atom above the lowest, with another gap and another ranking of the magnetic orders.", "The moments on neptunium are the spins alone, without the orbital moment, which opposes the spin and is usually as large or larger. The real moments on neptunium, and their order, may be quite different, or they may vanish.", "Neptunium has no stable isotope, so this crystal is radioactive.", "Its gap is called direct or indirect in the zone of the magnetic cell, which is twice as large as the crystal's primitive cell and folds its bands. r²SCAN puts the filled 5f levels of neptunium too high and the empty ones too low, so the real gap may be much wider than r²SCAN's, as it was by 1.5 to 2 eV in our tests of three dioxides.", "With spin–orbit coupling a gap in r²SCAN+rVV10 is usually too narrow, so it needn't be nearer the real one than the gap without.", "r²SCAN+rVV10 can choose the wrong magnetic order, or give one to a crystal that really has none."], "caution": "Some of these results are doubtful; see the notes after them.", "values": {"formation_energy_eV_per_atom": -1.543, "energy_above_hull_meV_per_atom": 11, "cohesive_energy_eV_per_atom": 3.29, "band_gap_eV": 1.11, "gap_is_direct": false, "least_direct_gap_eV": 1.12, "density_g_per_cm3": 3.05, "volume_Å3_per_atom": 25.52, "magnetic_order": "antiferromagnetic", "kind_of_order_is_decided_in_this_method": true, "net_moment_μB_per_formula_unit": 0.0, "formation_energy_with_spin_orbit_eV_per_atom": -1.554, "band_gap_with_spin_orbit_eV": 0.96, "dimensions_of_bonding": 2, "is_polar": false, "nearest_neighbours_Å": {"H–Cl": 1.3, "Np–Cl": 2.5, "K–Cl": 3.22}, "neighbours": {"K": "8 Cl at 3.22 to 3.33 Å [KCl₈ cube]", "Np": "6 Cl (2 at 2.50, 2 at 2.51 and 2 at 2.56 Å) [NpCl₆ octahedron]", "H": "1 Cl at 1.30 Å, facing 1 Cl at 2.32 Å (Cl–H···Cl 166°)", "Cl1": "1 H at 2.32 Å (bonded to another atom), 1 Np at 2.56 Å and 1 K at 3.32 Å", "Cl2 and Cl3": "1 Np at 2.50 to 2.51 Å and 1 K at 3.30 to 3.33 Å", "Cl4": "1 H at 1.30 Å and 1 K at 3.22 Å"}, "lowest_mixture_of_other_formulas": [{"formula": "K2NpCl6", "space_group": "P2_1/c", "share_of_atoms": 0.375, "formation_energy_eV_per_atom": -2.307, "structure_is_from": "Alexandria"}, {"formula": "HCl", "space_group": "Cmc2_1", "share_of_atoms": 0.333, "formation_energy_eV_per_atom": -0.632, "structure_is_from": "the Materials Project"}, {"formula": "NpCl6", "space_group": "P-3m1", "share_of_atoms": 0.292, "formation_energy_eV_per_atom": -1.637, "structure_is_by_analogy": true}], "energy_above_that_mixture_meV_per_atom": 11}, "structure": {"cell": {"a": 6.54, "b": 6.663, "c": 7.191, "alpha": 78.58, "beta": 89.44, "gamma": 85.68}, "sites": [["K", "1a", 0, 0, 0], ["Np", "1g", 0, 0.5, 0.5], ["H", "2i", 0.3688, 0.1798, 0.289], ["Cl", "2i", 0.2186, 0.1593, 0.5843], ["Cl", "2i", 0.2863, 0.6611, 0.3051], ["Cl", "2i", 0.1286, 0.6086, 0.7878], ["Cl", "2i", 0.4083, 0.1937, 0.11]], "relaxed_in": "r²SCAN+rVV10", "before_relaxation": {"source": "a calculated one from the Alexandria database", "space_group": "P-1", "cell": {"a": 7.032, "b": 7.501, "c": 7.935, "alpha": 71.82, "beta": 86.86, "gamma": 84.02}, "sites": [["K", "1a", 0, 0, 0], ["Np", "1g", 0, 0.5, 0.5], ["H", "2i", 0.3059, 0.3, 0.154], ["Cl", "2i", 0.1713, 0.1734, 0.6015], ["Cl", "2i", 0.1788, 0.5708, 0.1959], ["Cl", "2i", 0.2575, 0.6237, 0.6213], ["Cl", "2i", 0.3734, 0.1397, 0.1314]]}}, "notes_on_the_results": {"notes": ["The crystal's relaxation moved far from the starting structure.", "The strongest bonds, judged by their lengths, form layers, and the shortest contact between those is H–Cl at 3.40 Å. Between atoms other than H it is Cl–Cl at 3.42 Å."]}, "run_times": {"relaxation_and_ground_state": ["The learned potential PET-OMat, first guess at the structure, which DFT may not use (12 atoms): 14 s on 4 vCPUs (AMD EPYC).", "r²SCAN+rVV10 single point, 20 runs (spin-polarised): from 12 s (12 atoms, 36 k-points, light settings) to 1.7 min (12 atoms, 24 k-points) on 16 vCPUs, summing to 14 min.", "r²SCAN+rVV10 single point (12 atoms, 36 k-points, light settings): 32 s on 4 vCPUs (Intel Xeon).", "r²SCAN+rVV10 single point (24 atoms, 72 k-points, spin-polarised): 2.3 min on 32 vCPUs (Intel Xeon).", "r²SCAN+rVV10 relaxation, unconverged (12 atoms, 24 k-points, spin-polarised, 30 steps): 15 min on 16 vCPUs (Intel Xeon).", "r²SCAN+rVV10 relaxation, 5 runs (spin-polarised): from 2.1 min to 7.2 min (both of those: 12 atoms, 144 k-points, 7 steps) on 16 vCPUs, summing to 23 min.", "r²SCAN+rVV10 relaxation, 2 runs (24 atoms, spin-polarised): 9.6 min (18 k-points, 14 steps) and 26 min (72 k-points, 8 steps) on 32 vCPUs (Intel Xeon).", "r²SCAN+rVV10 single point with band energies, 3 runs (24 atoms, spin-polarised): from 71 s (12 k-points, bands at 12 k-points) to 97 s (72 k-points, bands at 47 k-points) on 16 vCPUs, summing to 4.1 min.", "r²SCAN+rVV10+SOC single point with band energies, 2 runs (24 atoms, 12 k-points): 7.9 min (bands at 12 k-points) and 66 min (with a search for the band edges over many further k-points) on 16 vCPUs (Intel Xeon).", "Together these used 55 vCPU-hours."]}}